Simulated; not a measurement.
{"material": "amorphous B₀.₆Ti₀.₄O₁.₄₆N₀.₁₆ on InP", "family": "amorphous insulators on silicon, germanium and other cubic channels", "design": {"channel": "InP", "host": "B", "guest": "Ti", "share": 0.4, "nitrogen": 0.1}, "what": "one periodic stack of amorphous B₀.₆Ti₀.₄O₁.₄₆N₀.₁₆ and InP(001), with two interfaces", "formula": "In48Ti26B39N11O106P40", "method": "A stack is periodic, with two abrupt interfaces on InP(001), and has no native oxide, interlayer, hydrogen or fixed charge. Both of the channel's faces end in In. The insulator has just enough extra anions to take the electrons of the faces' cut bonds. The insulator was melted and quenched between the faces by the learned potential PET-MAD, with every mass set to 25 u, under restraints that keep the channel whole, its back bonds free of anions, the anions apart and the film unpolarised. Then r²SCAN relaxed it for up to about eight steps at one k-point, with the channel's inner planes held, and lined up the two sides by the potentials at their atoms. The insulator's edges are medians over 6 cells of the glass alone, which PET-MAD quenched and r²SCAN relaxed. They are from PBE0 with 1/ε∞ of exact exchange, in one snapshot of PET-MAD's zero-point and 300 K vibrations. The channel's edges are HSE06's at r²SCAN's lattice, with the valence edge raised as spin–orbit coupling raises r²SCAN's. The code is our DFT code, but for the channel's lattice and spin–orbit shift and the glass's ε∞, which are VASP's.", "check_against_measurements": {"summary": "This method failed its check, against internal photoemission from one group on 12 channels and photoemission from seven groups on silicon. Between channels, a change in the insulator's conduction edge over the channel's valence edge was 0.68 eV off (root mean square), where 0.5 was allowed and predicting no change gives 0.70. A change of insulator was 0.69 eV off for electrons, against 0.64, and 0.87 for holes, against 0.92. Without silica, both were about twice as far off as predicting no change. Against internal photoemission, the conduction edges of insulators other than silica lay 0.5 eV too low on silicon, on average, and 0.5 eV too high on germanium. Barriers for holes were 0.7 eV too high on average, and Al₂O₃'s and HfO₂'s on silicon 0.9 to 2.3 eV too high. Nine of the alloy channels weren't compared, SiGe among them. The channel's gap, which the barrier for electrons subtracts, is unchecked, as are the density, the permittivity and the bonds.", "properties": {}}, "caveats": ["The potential feels no long-range field, and it sets where the ions near the interface end up, and so the interface's dipole. Melting eight pairs again in r²SCAN moved their mean barriers by up to 0.7 eV, and the standard errors leave that out.", "A stack has a gap if r²SCAN gives it over 0.3 eV at its one k-point. The others are averaged in, and the mean is unsound if they are the majority.", "By our own rule, a cell is partly crystallised if its cations' strongest Bragg peak is over half a perfect crystal's. Glassy ones have 0.15 to 0.4 of it, and some lie between.", "The hybrid's gaps of these glasses can miss those of real films by about 2 eV either way. Silica's is 9.9 eV against a measured 8.9 (Afanas'ev and Stesmans, 2000)."], "this_stack": {"electron_barrier_ev": 1.859, "hole_barrier_ev": 2.314, "r2scan_gap_at_one_k_point_ev": 1.698}, "mean_of_all_stacks": {"electron_barrier_ev": 1.937, "hole_barrier_ev": 2.234, "percent_with_a_gap": 90.0}, "partly_crystallised": false, "strongest_bragg_peak_of_the_cations": 0.154, "mean_atom_of_the_channel_faces": {"bonds_to_insulator_anions": 2.562, "bonds_to_insulator_cations": 0.188, "bonds_along_the_face": 0.0, "share_with_under_four_bonds": 0.062}, "largest_force_left_ev_angstrom": 0.099, "quench_ps": 13.8, "structure_from_learned_potential": {"lattice_angstrom": [[11.81, 0.0, 0.0], [0.0, 11.81, 0.0], [0.0, 0.0, 34.056]], "sites_fractional": [["In", 0.9868, 0.97, 0.4251], ["In", 0.2699, 0.2705, 0.438], ["In", 0.9899, 0.4973, 0.4324], ["In", 0.2961, 0.7725, 0.4446], ["In", 0.5187, 0.0126, 0.4339], ["In", 0.7589, 0.222, 0.4257], ["In", 0.5197, 0.4662, 0.4381], ["In", 0.7414, 0.758, 0.4321], ["P", 0.1278, 0.3748, 0.3931], ["P", 0.3742, 0.1287, 0.3901], ["P", 0.1416, 0.8556, 0.3913], ["P", 0.3897, 0.6157, 0.4012], ["P", 0.6377, 0.3639, 0.3875], ["P", 0.8876, 0.1133, 0.3823], ["P", 0.6156, 0.8723, 0.3868], ["P", 0.8699, 0.6267, 0.3917], ["In", 0.0067, 0.2538, 0.3456], ["In", 0.2502, 0.9995, 0.3486], ["In", 0.0035, 0.7489, 0.3472], ["In", 0.2532, 0.5033, 0.3495], ["In", 0.497, 0.2475, 0.3463], ["In", 0.7453, 0.995, 0.3449], ["In", 0.4938, 0.7425, 0.3471], ["In", 0.7515, 0.5003, 0.3461], ["P", 0.125, 0.125, 0.3034], ["P", 0.375, 0.375, 0.3034], ["P", 0.125, 0.625, 0.3034], ["P", 0.375, 0.875, 0.3034], ["P", 0.625, 0.125, 0.3034], ["P", 0.875, 0.375, 0.3034], ["P", 0.625, 0.625, 0.3034], ["P", 0.875, 0.875, 0.3034], ["In", 0.0, 0.0, 0.2601], ["In", 0.25, 0.25, 0.2601], ["In", 0.0, 0.5, 0.2601], ["In", 0.25, 0.75, 0.2601], ["In", 0.5, 0.0, 0.2601], ["In", 0.75, 0.25, 0.2601], ["In", 0.5, 0.5, 0.2601], ["In", 0.75, 0.75, 0.2601], ["P", 0.125, 0.375, 0.2167], ["P", 0.375, 0.125, 0.2167], ["P", 0.125, 0.875, 0.2167], ["P", 0.375, 0.625, 0.2167], ["P", 0.625, 0.375, 0.2167], ["P", 0.875, 0.125, 0.2167], ["P", 0.625, 0.875, 0.2167], ["P", 0.875, 0.625, 0.2167], ["In", 0.0, 0.25, 0.1734], ["In", 0.25, 0.0, 0.1734], ["In", 0.0, 0.75, 0.1734], ["In", 0.25, 0.5, 0.1734], ["In", 0.5, 0.25, 0.1734], ["In", 0.75, 0.0, 0.1734], ["In", 0.5, 0.75, 0.1734], ["In", 0.75, 0.5, 0.1734], ["P", 0.125, 0.125, 0.13], ["P", 0.375, 0.375, 0.13], ["P", 0.125, 0.625, 0.13], ["P", 0.375, 0.875, 0.13], ["P", 0.625, 0.125, 0.13], ["P", 0.875, 0.375, 0.13], ["P", 0.625, 0.625, 0.13], ["P", 0.875, 0.875, 0.13], ["In", 0.0111, 0.9899, 0.0864], ["In", 0.2538, 0.2545, 0.0849], ["In", 0.009, 0.4927, 0.0868], ["In", 0.2503, 0.7518, 0.0857], ["In", 0.4964, 0.0011, 0.088], ["In", 0.7498, 0.2506, 0.0857], ["In", 0.5109, 0.4866, 0.0852], ["In", 0.7494, 0.7493, 0.0873], ["P", 0.1328, 0.3796, 0.0349], ["P", 0.3916, 0.1353, 0.0427], ["P", 0.1385, 0.8779, 0.0396], ["P", 0.3895, 0.6248, 0.0446], ["P", 0.6279, 0.3615, 0.0376], ["P", 0.8835, 0.1219, 0.0465], ["P", 0.6162, 0.8738, 0.0454], ["P", 0.8851, 0.6239, 0.0476], ["In", 0.0092, 0.2288, 0.9975], ["In", 0.2516, 0.0554, 0.9944], ["In", 0.9812, 0.7643, 0.0004], ["In", 0.2487, 0.5381, 0.9989], ["In", 0.5302, 0.1975, 0.9846], ["In", 0.7547, 0.9943, 0.0077], ["In", 0.5149, 0.7421, 0.9966], ["In", 0.765, 0.5008, 0.0032], ["N", 0.5288, 0.609, 0.7343], ["O", 0.1069, 0.8035, 0.4853], ["O", 0.6484, 0.9892, 0.8992], ["O", 0.1496, 0.333, 0.5439], ["O", 0.8241, 0.0987, 0.7842], ["Ti", 0.6456, 0.7701, 0.5171], ["O", 0.1887, 0.4536, 0.8631], ["N", 0.0978, 0.0989, 0.9686], ["B", 0.6091, 0.3561, 0.7925], ["O", 0.699, 0.0153, 0.5378], ["O", 0.3206, 0.3551, 0.5858], ["O", 0.9052, 0.7136, 0.5985], ["O", 0.9945, 0.4285, 0.4907], ["O", 0.0945, 0.7924, 0.6037], ["O", 0.6508, 0.1956, 0.6509], ["O", 0.3754, 0.1314, 0.9538], ["B", 0.2144, 0.3702, 0.8363], ["O", 0.4512, 0.3003, 0.5208], ["Ti", 0.6491, 0.6173, 0.7881], ["O", 0.3105, 0.7499, 0.8115], ["O", 0.0317, 0.2699, 0.6876], ["Ti", 0.3949, 0.6834, 0.7588], ["B", 0.099, 0.0323, 0.5032], ["O", 0.624, 0.8195, 0.6969], ["Ti", 0.6729, 0.3068, 0.6021], ["Ti", 0.9849, 0.3292, 0.8072], ["O", 0.4493, 0.5587, 0.6679], ["O", 0.7585, 0.8592, 0.6469], ["O", 0.262, 0.1769, 0.4903], ["B", 0.7607, 0.724, 0.8623], ["O", 0.5244, 0.3157, 0.8153], ["O", 0.8403, 0.8979, 0.4483], ["Ti", 0.5194, 0.7074, 0.6876], ["B", 0.4349, 0.3682, 0.8346], ["O", 0.1473, 0.5404, 0.5568], ["O", 0.8975, 0.0269, 0.9208], ["O", 0.2324, 0.3169, 0.753], ["B", 0.0331, 0.3563, 0.6604], ["O", 0.9936, 0.6038, 0.8977], ["B", 0.0294, 0.2662, 0.7273], ["O", 0.8933, 0.6394, 0.9583], ["B", 0.4661, 0.2446, 0.4864], ["O", 0.6948, 0.9149, 0.7877], ["B", 0.3953, 0.8221, 0.5295], ["O", 0.7281, 0.4135, 0.9459], ["B", 0.4186, 0.0713, 0.9221], ["O", 0.2834, 0.7669, 0.8979], ["O", 0.4018, 0.9357, 0.5396], ["Ti", 0.4069, 0.0383, 0.5929], ["O", 0.0351, 0.0902, 0.5298], ["B", 0.5787, 0.9314, 0.9252], ["B", 0.1348, 0.7522, 0.6389], ["O", 0.666, 0.6699, 0.4793], ["O", 0.2617, 0.6044, 0.7476], ["N", 0.413, 0.1065, 0.883], ["Ti", 0.8094, 0.9627, 0.759], ["O", 0.5417, 0.0582, 0.8241], ["O", 0.4946, 0.1515, 0.7112], ["B", 0.493, 0.5094, 0.8892], ["O", 0.3623, 0.9484, 0.4587], ["O", 0.6187, 0.4463, 0.4892], ["Ti", 0.0686, 0.551, 0.8551], ["O", 0.3311, 0.129, 0.5563], ["O", 0.6764, 0.0865, 0.4519], ["B", 0.9426, 0.1441, 0.5134], ["O", 0.1837, 0.951, 0.905], ["B", 0.7148, 0.8793, 0.684], ["N", 0.3075, 0.1225, 0.7488], ["O", 0.6636, 0.6431, 0.9818], ["O", 0.4407, 0.7735, 0.6328], ["O", 0.5063, 0.6854, 0.8033], ["Ti", 0.3982, 0.4595, 0.6271], ["O", 0.8252, 0.6376, 0.6665], ["O", 0.477, 0.1268, 0.4863], ["O", 0.8859, 0.2337, 0.83], ["O", 0.7625, 0.8367, 0.8541], ["O", 0.5549, 0.3054, 0.9388], ["Ti", 0.7673, 0.7198, 0.6248], ["N", 0.9941, 0.974, 0.7507], ["O", 0.4084, 0.142, 0.6335], ["B", 0.6449, 0.075, 0.5655], ["O", 0.2393, 0.6232, 0.9469], ["O", 0.6093, 0.3738, 0.707], ["N", 0.297, 0.7793, 0.5088], ["O", 0.7644, 0.2521, 0.7062], ["O", 0.6752, 0.7137, 0.5721], ["B", 0.1997, 0.7498, 0.8259], ["O", 0.1064, 0.6045, 0.4704], ["B", 0.7414, 0.2559, 0.6665], ["B", 0.8808, 0.6855, 0.7537], ["O", 0.6683, 0.2859, 0.7673], ["Ti", 0.5303, 0.687, 0.5955], ["Ti", 0.4823, 0.4631, 0.7112], ["O", 0.6768, 0.1861, 0.5708], ["O", 0.2462, 0.7654, 0.648], ["O", 0.9283, 0.2586, 0.5185], ["O", 0.6848, 0.0999, 0.9644], ["B", 0.0125, 0.8566, 0.7536], ["Ti", 0.747, 0.7413, 0.9514], ["Ti", 0.12, 0.6498, 0.7616], ["Ti", 0.4366, 0.7381, 0.8493], ["O", 0.4764, 0.9729, 0.9353], ["O", 0.5299, 0.8506, 0.856], ["O", 0.3883, 0.7616, 0.9572], ["O", 0.8922, 0.3452, 0.9733], ["B", 0.3223, 0.3607, 0.7738], ["O", 0.1277, 0.2999, 0.8241], ["O", 0.9826, 0.8259, 0.5487], ["Ti", 0.1731, 0.4231, 0.5939], ["O", 0.809, 0.2477, 0.9173], ["B", 0.0527, 0.067, 0.7477], ["Ti", 0.3022, 0.2775, 0.5383], ["N", 0.324, 0.3625, 0.8165], ["O", 0.7163, 0.6506, 0.8352], ["Ti", 0.7497, 0.9858, 0.4876], ["N", 0.9731, 0.6156, 0.7406], ["B", 0.6469, 0.4314, 0.5242], ["O", 0.5591, 0.0287, 0.5874], ["B", 0.1966, 0.8452, 0.5077], ["B", 0.0544, 0.6978, 0.4854], ["B", 0.8234, 0.1386, 0.8221], ["O", 0.2624, 0.4056, 0.4858], ["O", 0.4655, 0.5545, 0.5888], ["O", 0.8613, 0.3359, 0.4554], ["O", 0.0426, 0.848, 0.9524], ["B", 0.2192, 0.2007, 0.7496], ["O", 0.9773, 0.3359, 0.7527], ["O", 0.9677, 0.4696, 0.8275], ["O", 0.6202, 0.6641, 0.6401], ["O", 0.9053, 0.8037, 0.7602], ["O", 0.4596, 0.6164, 0.8798], ["O", 0.8233, 0.8453, 0.983], ["O", 0.4, 0.355, 0.6745], ["O", 0.1673, 0.8404, 0.8485], ["O", 0.4527, 0.4178, 0.8698], ["O", 0.7997, 0.8271, 0.5187], ["O", 0.6155, 0.8875, 0.4813], ["O", 0.9426, 0.6983, 0.4969], ["B", 0.3049, 0.7151, 0.9367], ["B", 0.9931, 0.7761, 0.5852], ["B", 0.4046, 0.1355, 0.7316], ["O", 0.0757, 0.3391, 0.624], ["B", 0.6127, 0.3997, 0.9339], ["N", 0.7994, 0.6884, 0.9006], ["O", 0.4091, 0.41, 0.7542], ["B", 0.4756, 0.0831, 0.8526], ["O", 0.6182, 0.8339, 0.9427], ["Ti", 0.4932, 0.2339, 0.6613], ["Ti", 0.9623, 0.6015, 0.6841], ["O", 0.7716, 0.6556, 0.7573], ["O", 0.7915, 0.3225, 0.6386], ["O", 0.4877, 0.7558, 0.5402], ["O", 0.3221, 0.9267, 0.6155], ["O", 0.9983, 0.461, 0.671], ["O", 0.5702, 0.498, 0.9186], ["N", 0.0986, 0.1691, 0.7436], ["Ti", 0.6579, 0.9448, 0.8409], ["B", 0.211, 0.8557, 0.8857], ["O", 0.1115, 0.8022, 0.7508], ["O", 0.4548, 0.3012, 0.451], ["O", 0.6399, 0.4672, 0.7934], ["O", 0.0676, 0.6981, 0.6652], ["O", 0.4042, 0.7773, 0.7186], ["O", 0.1874, 0.9597, 0.5181], ["B", 0.8997, 0.6407, 0.9173], ["B", 0.9232, 0.3355, 0.489], ["Ti", 0.3436, 0.0432, 0.5019], ["B", 0.6814, 0.3037, 0.7282], ["Ti", 0.7685, 0.0973, 0.9132], ["B", 0.8131, 0.3293, 0.9451], ["O", 0.2522, 0.5059, 0.6298], ["O", 0.5336, 0.3467, 0.618], ["N", 0.1221, 0.6589, 0.8173], ["O", 0.0913, 0.0444, 0.4644], ["O", 0.6876, 0.4169, 0.5582], ["B", 0.9053, 0.7845, 0.5222], ["O", 0.7678, 0.9571, 0.7078], ["Ti", 0.1422, 0.4636, 0.5114], ["O", 0.8717, 0.0864, 0.4898], ["B", 0.3341, 0.8233, 0.632], ["Ti", 0.0514, 0.9845, 0.9337], ["O", 0.7661, 0.0839, 0.8517]]}, "structure_after_r2scan": {"lattice_angstrom": [[11.81, 0.0, 0.0], [0.0, 11.81, 0.0], [0.0, 0.0, 34.056]], "sites_fractional": [["In", 0.9818, 0.9747, 0.4253], ["In", 0.2587, 0.287, 0.4401], ["In", 0.9797, 0.5025, 0.4281], ["In", 0.2539, 0.7297, 0.4442], ["In", 0.5025, 0.0244, 0.4333], ["In", 0.7639, 0.2202, 0.4308], ["In", 0.5162, 0.472, 0.4396], ["In", 0.7395, 0.7662, 0.4339], ["P", 0.1189, 0.3777, 0.3916], ["P", 0.3656, 0.1427, 0.3909], ["P", 0.137, 0.8577, 0.3922], ["P", 0.3849, 0.6119, 0.3999], ["P", 0.638, 0.364, 0.3912], ["P", 0.88, 0.1137, 0.3821], ["P", 0.6083, 0.878, 0.3893], ["P", 0.8613, 0.6367, 0.3903], ["In", 0.0028, 0.2508, 0.3453], ["In", 0.2517, 0.0017, 0.3494], ["In", 0.003, 0.751, 0.3467], ["In", 0.2519, 0.5005, 0.3489], ["In", 0.4996, 0.251, 0.3473], ["In", 0.7407, 0.9922, 0.3453], ["In", 0.494, 0.7437, 0.3481], ["In", 0.7475, 0.4979, 0.3467], ["P", 0.125, 0.125, 0.3034], ["P", 0.375, 0.375, 0.3034], ["P", 0.125, 0.625, 0.3034], ["P", 0.375, 0.875, 0.3034], ["P", 0.625, 0.125, 0.3034], ["P", 0.875, 0.375, 0.3034], ["P", 0.625, 0.625, 0.3034], ["P", 0.875, 0.875, 0.3034], ["In", 0.0, 0.0, 0.2601], ["In", 0.25, 0.25, 0.2601], ["In", 0.0, 0.5, 0.2601], ["In", 0.25, 0.75, 0.2601], ["In", 0.5, 0.0, 0.2601], ["In", 0.75, 0.25, 0.2601], ["In", 0.5, 0.5, 0.2601], ["In", 0.75, 0.75, 0.2601], ["P", 0.125, 0.375, 0.2167], ["P", 0.375, 0.125, 0.2167], ["P", 0.125, 0.875, 0.2167], ["P", 0.375, 0.625, 0.2167], ["P", 0.625, 0.375, 0.2167], ["P", 0.875, 0.125, 0.2167], ["P", 0.625, 0.875, 0.2167], ["P", 0.875, 0.625, 0.2167], ["In", 0.0, 0.25, 0.1734], ["In", 0.25, 0.0, 0.1734], ["In", 0.0, 0.75, 0.1734], ["In", 0.25, 0.5, 0.1734], ["In", 0.5, 0.25, 0.1734], ["In", 0.75, 0.0, 0.1734], ["In", 0.5, 0.75, 0.1734], ["In", 0.75, 0.5, 0.1734], ["P", 0.125, 0.125, 0.13], ["P", 0.375, 0.375, 0.13], ["P", 0.125, 0.625, 0.13], ["P", 0.375, 0.875, 0.13], ["P", 0.625, 0.125, 0.13], ["P", 0.875, 0.375, 0.13], ["P", 0.625, 0.625, 0.13], ["P", 0.875, 0.875, 0.13], ["In", 0.0083, 0.9927, 0.0853], ["In", 0.2484, 0.2585, 0.0847], ["In", 0.0034, 0.4979, 0.0866], ["In", 0.2462, 0.7554, 0.0853], ["In", 0.4911, 0.0066, 0.0888], ["In", 0.7461, 0.2541, 0.0859], ["In", 0.5077, 0.4886, 0.0854], ["In", 0.7446, 0.754, 0.0872], ["P", 0.1241, 0.3842, 0.0349], ["P", 0.3812, 0.135, 0.0433], ["P", 0.1326, 0.878, 0.0376], ["P", 0.3819, 0.6243, 0.0455], ["P", 0.6244, 0.3664, 0.038], ["P", 0.8769, 0.1251, 0.0461], ["P", 0.6095, 0.8798, 0.0462], ["P", 0.8783, 0.6287, 0.0472], ["In", 0.9941, 0.2396, 0.9971], ["In", 0.2385, 0.0522, 0.9947], ["In", 0.9663, 0.7688, 0.9986], ["In", 0.2375, 0.5452, 0.9992], ["In", 0.5157, 0.2085, 0.9871], ["In", 0.7433, 0.0026, 0.007], ["In", 0.4988, 0.7513, 0.9995], ["In", 0.7565, 0.5105, 0.0014], ["N", 0.4905, 0.6207, 0.7362], ["O", 0.0722, 0.8331, 0.4825], ["O", 0.6245, 0.002, 0.9007], ["O", 0.1468, 0.357, 0.5397], ["O", 0.7774, 0.1085, 0.7829], ["Ti", 0.6166, 0.7783, 0.5169], ["O", 0.1483, 0.4515, 0.8623], ["N", 0.0818, 0.1038, 0.9709], ["B", 0.5709, 0.3734, 0.7965], ["O", 0.7086, 0.0382, 0.5406], ["O", 0.2923, 0.3581, 0.5927], ["O", 0.8717, 0.7268, 0.6009], ["O", 0.9853, 0.4575, 0.4899], ["O", 0.0612, 0.8049, 0.6056], ["O", 0.6302, 0.2085, 0.6568], ["O", 0.3566, 0.1421, 0.9559], ["B", 0.1754, 0.3692, 0.8355], ["O", 0.426, 0.3208, 0.5255], ["Ti", 0.6116, 0.6352, 0.7902], ["O", 0.2749, 0.7611, 0.8163], ["O", 0.0064, 0.2913, 0.6817], ["Ti", 0.3613, 0.7001, 0.7595], ["B", 0.0801, 0.0573, 0.4989], ["O", 0.5875, 0.8275, 0.6974], ["Ti", 0.6524, 0.3184, 0.6057], ["Ti", 0.9508, 0.3368, 0.8025], ["O", 0.4191, 0.5667, 0.67], ["O", 0.7165, 0.8747, 0.6462], ["O", 0.2503, 0.1988, 0.4939], ["B", 0.7321, 0.7363, 0.8639], ["O", 0.4899, 0.3248, 0.8192], ["O", 0.8313, 0.912, 0.4528], ["Ti", 0.4831, 0.7148, 0.6885], ["B", 0.3959, 0.3739, 0.8369], ["O", 0.1395, 0.5637, 0.5546], ["O", 0.8774, 0.0414, 0.9229], ["O", 0.1993, 0.3196, 0.7529], ["B", 0.0017, 0.383, 0.6564], ["O", 0.9626, 0.6005, 0.8976], ["B", 0.0012, 0.2806, 0.7213], ["O", 0.8675, 0.6413, 0.9584], ["B", 0.449, 0.261, 0.4916], ["O", 0.6614, 0.9164, 0.7895], ["B", 0.3653, 0.8287, 0.5262], ["O", 0.7062, 0.4237, 0.9452], ["B", 0.3969, 0.085, 0.9232], ["O", 0.2731, 0.7836, 0.9012], ["O", 0.3711, 0.9387, 0.5401], ["Ti", 0.3948, 0.0385, 0.5934], ["O", 0.006, 0.1016, 0.5255], ["B", 0.5541, 0.9422, 0.9258], ["B", 0.1001, 0.7718, 0.6418], ["O", 0.6382, 0.6846, 0.4771], ["O", 0.2279, 0.6221, 0.7495], ["N", 0.3913, 0.1239, 0.8847], ["Ti", 0.7691, 0.9716, 0.7587], ["O", 0.5163, 0.0687, 0.8257], ["O", 0.461, 0.1617, 0.7134], ["B", 0.4661, 0.5183, 0.8872], ["O", 0.3507, 0.974, 0.4607], ["O", 0.6133, 0.454, 0.4929], ["Ti", 0.0329, 0.5533, 0.8537], ["O", 0.3132, 0.1333, 0.5609], ["O", 0.6575, 0.0913, 0.4526], ["B", 0.9218, 0.1682, 0.5089], ["O", 0.1719, 0.9645, 0.9081], ["B", 0.6746, 0.8914, 0.6838], ["N", 0.2702, 0.1244, 0.748], ["O", 0.6444, 0.65, 0.9827], ["O", 0.4044, 0.7763, 0.6317], ["O", 0.4736, 0.7142, 0.803], ["Ti", 0.3699, 0.4672, 0.6293], ["O", 0.7875, 0.659, 0.6697], ["O", 0.4661, 0.1459, 0.493], ["O", 0.8498, 0.245, 0.8263], ["O", 0.738, 0.8495, 0.8571], ["O", 0.5251, 0.3269, 0.9436], ["Ti", 0.7317, 0.7347, 0.6256], ["N", 0.9534, 0.9885, 0.7508], ["O", 0.406, 0.1441, 0.6331], ["B", 0.6336, 0.0824, 0.5664], ["O", 0.2221, 0.6383, 0.9487], ["O", 0.5753, 0.3845, 0.7104], ["N", 0.2668, 0.7952, 0.5031], ["O", 0.7387, 0.2752, 0.7115], ["O", 0.6415, 0.7245, 0.5724], ["B", 0.1652, 0.756, 0.8308], ["O", 0.0925, 0.639, 0.4641], ["B", 0.7186, 0.2729, 0.6715], ["B", 0.8435, 0.6987, 0.7549], ["O", 0.6389, 0.3094, 0.772], ["Ti", 0.4978, 0.6931, 0.5949], ["Ti", 0.4465, 0.4709, 0.714], ["O", 0.6466, 0.1956, 0.5757], ["O", 0.2121, 0.7837, 0.6501], ["O", 0.9241, 0.2831, 0.5165], ["O", 0.6685, 0.1113, 0.9653], ["B", 0.9728, 0.8718, 0.7555], ["Ti", 0.7232, 0.7509, 0.952], ["Ti", 0.0849, 0.6659, 0.7633], ["Ti", 0.4073, 0.7542, 0.8516], ["O", 0.4513, 0.9828, 0.9353], ["O", 0.505, 0.8631, 0.8597], ["O", 0.3635, 0.7801, 0.9639], ["O", 0.8704, 0.3528, 0.9725], ["B", 0.2878, 0.3603, 0.775], ["O", 0.0886, 0.3008, 0.8219], ["O", 0.9592, 0.8174, 0.5478], ["Ti", 0.1524, 0.4467, 0.5916], ["O", 0.7831, 0.2587, 0.9161], ["B", 0.0142, 0.0785, 0.7433], ["Ti", 0.2879, 0.2789, 0.545], ["N", 0.2871, 0.3593, 0.8175], ["O", 0.6807, 0.6681, 0.8365], ["Ti", 0.7324, 0.997, 0.4891], ["N", 0.9378, 0.6317, 0.7416], ["B", 0.6379, 0.4427, 0.5283], ["O", 0.5468, 0.0213, 0.5827], ["B", 0.171, 0.8686, 0.5014], ["B", 0.0287, 0.7241, 0.48], ["B", 0.7877, 0.1488, 0.8205], ["O", 0.2424, 0.4509, 0.4743], ["O", 0.4385, 0.5574, 0.5896], ["O", 0.8645, 0.3555, 0.4522], ["O", 0.0222, 0.8602, 0.9517], ["B", 0.1841, 0.205, 0.7469], ["O", 0.9512, 0.3477, 0.7482], ["O", 0.936, 0.4775, 0.8227], ["O", 0.5862, 0.6742, 0.6399], ["O", 0.8661, 0.8173, 0.7612], ["O", 0.4366, 0.6274, 0.8785], ["O", 0.8065, 0.8503, 0.9828], ["O", 0.3712, 0.3623, 0.6759], ["O", 0.1311, 0.8374, 0.8569], ["O", 0.407, 0.4312, 0.8711], ["O", 0.7736, 0.8279, 0.5203], ["O", 0.5956, 0.9083, 0.4875], ["O", 0.9177, 0.7114, 0.4913], ["B", 0.2884, 0.7314, 0.9403], ["B", 0.9622, 0.7825, 0.5862], ["B", 0.3686, 0.1407, 0.7318], ["O", 0.0397, 0.3744, 0.6187], ["B", 0.5904, 0.4123, 0.9333], ["N", 0.7738, 0.6952, 0.901], ["O", 0.3745, 0.4133, 0.7563], ["B", 0.4517, 0.0978, 0.8541], ["O", 0.5957, 0.8453, 0.9437], ["Ti", 0.4724, 0.2435, 0.6638], ["Ti", 0.9266, 0.6227, 0.6851], ["O", 0.7357, 0.6647, 0.7591], ["O", 0.7694, 0.3362, 0.643], ["O", 0.4545, 0.7581, 0.5369], ["O", 0.2997, 0.9404, 0.6181], ["O", 0.9675, 0.4846, 0.6701], ["O", 0.5535, 0.5048, 0.9127], ["N", 0.064, 0.1783, 0.7371], ["Ti", 0.6314, 0.9548, 0.8421], ["B", 0.1911, 0.8654, 0.8901], ["O", 0.0734, 0.8195, 0.7561], ["O", 0.441, 0.3164, 0.4559], ["O", 0.5886, 0.487, 0.7983], ["O", 0.0314, 0.726, 0.6695], ["O", 0.3691, 0.7885, 0.7178], ["O", 0.1669, 0.9821, 0.5131], ["B", 0.8707, 0.6422, 0.9173], ["B", 0.9195, 0.3606, 0.4872], ["Ti", 0.3316, 0.057, 0.5027], ["B", 0.652, 0.3226, 0.7326], ["Ti", 0.7471, 0.1074, 0.9134], ["B", 0.7904, 0.339, 0.9441], ["O", 0.2269, 0.5243, 0.6297], ["O", 0.5146, 0.3599, 0.6223], ["N", 0.088, 0.6673, 0.8191], ["O", 0.0753, 0.0798, 0.4605], ["O", 0.6727, 0.4309, 0.5633], ["B", 0.8796, 0.7867, 0.5208], ["O", 0.7249, 0.9704, 0.7079], ["Ti", 0.1355, 0.4862, 0.5082], ["O", 0.8441, 0.1259, 0.4839], ["B", 0.3025, 0.8342, 0.633], ["Ti", 0.033, 0.9983, 0.9342], ["O", 0.741, 0.0921, 0.8519]]}, "definitions": "The barrier for holes is the channel's valence edge less the insulator's, and that for electrons is the insulator's conduction edge less the channel's. By our own rule, the glass's valence edge passes over one filled level for every 20 anions, which in oxides usually puts it 0.2 to 0.7 eV under the highest, and with nitrogen can put it further. Its conduction edge passes over up to as many empty levels that are spread over fewer than ten atoms.", "run_times": ["r²SCAN and HSE06 on the channel's crystal in our DFT code (8 atoms): 28 s on 16 vCPUs (AMD EPYC).", "melt, quench and vibrations of the glass with PET-MAD, 6 runs (118 atoms): 1,337 to 2,561 s each on 4 vCPUs (AMD EPYC, Intel Xeon).", "r²SCAN relaxation of the glass in our DFT code, 6 runs (118 atoms): 423 to 1,026 s each on 16 vCPUs (AMD EPYC, Intel Xeon).", "levels of the glass in our DFT code, once with HSE06 and twice with dielectric-dependent PBE0, 6 runs (118 atoms): 294 to 524 s each on 16 vCPUs (AMD EPYC, Intel Xeon).", "melt and quench of the insulator on the channel with PET-MAD, 10 runs (270 atoms): 681 to 2,494 s each on 16 vCPUs (AMD EPYC, Intel Xeon).", "r²SCAN relaxation of the stack in our DFT code, 10 runs (270 atoms): 243 to 855 s each on 16 vCPUs (AMD EPYC, Intel Xeon)."]}